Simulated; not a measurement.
{"material": "Al₀.₆₈₇₅Ga₀.₃₁₂₅N/Al₀.₄₃₇₅Ga₀.₅₆₂₅N on GaN(0001)", "family": "junctions of wurtzite nitrides and oxides", "design": {"substrate": "GaN", "face": "0001", "first": "Al0.6875Ga0.3125N", "second": "Al0.4375Ga0.5625N"}, "junction": "Al₀.₆₈₇₅Ga₀.₃₁₂₅N/Al₀.₄₃₇₅Ga₀.₅₆₂₅N on GaN(0001)", "substrate": "GaN", "face": "0001", "method": "VASP. Each layer is strained to the substrate's lattice and relaxed in r²SCAN+rVV10. Its band edges are HSE06's, plus the shift that spin–orbit coupling gives the valence edge in r²SCAN. A superlattice of the two, relaxed in r²SCAN, lines them up. An alloy's conduction edge is the centre of its lowest unfolded valley.", "check_against_measurements": {"summary": "Against ten measured wurtzite junctions, all with GaN or ZnO as one side, changes in the barrier for holes were worse than predicting none. That comes from ScAlN on GaN, which missed a second-hand value (Jin et al., 2020, as quoted by Lonergan et al., 2026) by 0.79 eV. Our DFT code gives the same barrier within 0.01, and the cause is unchecked. Scandium was left out of these rules after that was seen. The other nine missed by 0.07 on average, where their measured barriers average only 0.11 and none is over 0.25, so they miss the bar too. Of four barriers for electrons, two came out at about half the measured value, and one at over twice it. Larger barriers are unchecked, and the gaps weren't scored.", "properties": {"barrier for electrons": {"bar": "missed, with only four measured junctions against the six needed, which were 0.18 eV off on barriers that average 0.33", "least_change_taken_as_resolved": "0.35 eV"}, "barrier for holes": {"bar": "missed, with an error in a change of 0.25 eV, or 0.09 without one junction with scandium, where predicting no change has 0.17 and the bar is half of that", "least_change_taken_as_resolved": "0.35 eV"}}, "failed": {"barrier for holes, counting one junction with scandium, which was then left out of the family": "an error in a change of 0.25 eV, against a bar of 0.09 and 0.17 for predicting no change"}}, "limits": "The atoms are at rest and the interfaces abrupt. Each layer is taken as coherent and uniform, whether or not it could be grown so. This method's gaps are mostly too small, by up to about 0.3 eV in cubic III–V compounds, 0.5 in cubic II–VI ones and 0.9 in ZnO, so it can close a narrow gap that is really open. On this polar face the layers' polarisation gives them fields. The barriers are the steps at the interfaces, without those. An alloy's small cell can split its top valence bands without any strain, which lifts its valence edge. The small cell also mixes the valleys, so the conduction edge can lie 0.3 eV above the cell's lowest level, and is then uncertain by about 0.1. The line-up is the mean over two cuts of the alloy's cell, of which the first is shown.", "definition": "A barrier is the step in energy that a carrier meets in passing from the first layer into the second, as the mean of the superlattice's two interfaces. For electrons it is the second layer's conduction edge less the first's, and for holes the first layer's valence edge less the second's.", "barriers_eV": {"HSE06": {"electrons": -0.318, "holes": -0.128}, "HSE06 with spin–orbit coupling": {"electrons": -0.318, "holes": -0.127}}, "alignment_as_calculated": "of type I, with both carriers in the second layer, though its smaller barrier is near enough to zero for the method's error to change the type", "fields_along_0001_in_the_superlattices_layers_MV_per_cm": [1.2, -1.9], "first_layer": {"material": "Al0.6875Ga0.3125N", "cell": "one special quasirandom structure of 32 atoms", "unstrained_a_by_Vegards_law_A": 3.127, "mean_strain_in_plane_percent": 1.76, "strain_along_growth_axis_percent": -0.78, "mean_tensile_stress_in_plane_GPa": 8.1, "mean_bond_lengths_A": {"Al–N": 1.91, "Ga–N": 1.959}, "band_gap_eV": {"HSE06": 4.448, "HSE06 with spin–orbit coupling": 4.447}, "HSE06_valleys_above_conduction_edge_eV": {"Γ": [0.0], "U": [1.41, 1.42, 1.42], "K": [1.91], "M": [2.0, 2.0, 2.01]}, "r2SCAN_splitting_of_top_two_valence_bands_by_strain_and_the_cells_low_symmetry_eV": 0.173, "structure_before_relaxing": {"cell_A": [[6.364, 0.0, 0.0], [-3.182, 5.511, 0.0], [0.0, 0.0, 9.967]], "symbols": ["Al", "N", "Al", "N", "Al", "N", "Ga", "N", "Al", "N", "Al", "N", "Al", "N", "Ga", "N", "Al", "N", "Ga", "N", "Al", "N", "Ga", "N", "Ga", "N", "Al", "N", "Al", "N", "Al", "N"], "positions_A": [[0.0, 1.837, 1.246], [0.0, 1.837, 3.115], [1.591, 0.919, 3.738], [1.591, 0.919, 0.623], [0.0, 1.837, 6.229], [0.0, 1.837, 8.098], [1.591, 0.919, 8.721], [1.591, 0.919, 5.607], [-1.591, 4.593, 1.246], [-1.591, 4.593, 3.115], [0.0, 3.674, 3.738], [0.0, 3.674, 0.623], [-1.591, 4.593, 6.229], [-1.591, 4.593, 8.098], [0.0, 3.674, 8.721], [0.0, 3.674, 5.607], [3.182, 1.837, 1.246], [3.182, 1.837, 3.115], [4.773, 0.919, 3.738], [4.773, 0.919, 0.623], [3.182, 1.837, 6.229], [3.182, 1.837, 8.098], [4.773, 0.919, 8.721], [4.773, 0.919, 5.607], [1.591, 4.593, 1.246], [1.591, 4.593, 3.115], [3.182, 3.674, 3.738], [3.182, 3.674, 0.623], [1.591, 4.593, 6.229], [1.591, 4.593, 8.098], [3.182, 3.674, 8.721], [3.182, 3.674, 5.607]]}, "structure_after_relaxing": {"cell_A": [[6.364, 0.0, 0.0], [-3.182, 5.511, 0.0], [0.0, 0.0, 9.993]], "symbols": ["Al", "N", "Al", "N", "Al", "N", "Ga", "N", "Al", "N", "Al", "N", "Al", "N", "Ga", "N", "Al", "N", "Ga", "N", "Al", "N", "Ga", "N", "Ga", "N", "Al", "N", "Al", "N", "Al", "N"], "positions_A": [[0.004, 1.838, 1.248], [0.035, 1.859, 3.147], [1.593, 0.918, 3.724], [1.591, 0.915, 0.702], [0.007, 1.839, 6.196], [0.006, 1.837, 8.085], [1.591, 0.915, 8.723], [1.594, 0.917, 5.628], [-1.595, 4.59, 1.248], [-1.594, 4.591, 3.158], [-0.006, 3.674, 3.734], [-0.038, 3.655, 0.682], [-1.594, 4.593, 6.197], [-1.627, 4.575, 8.096], [-0.005, 3.675, 8.713], [-0.002, 3.676, 5.637], [3.179, 1.844, 1.236], [3.146, 1.863, 3.136], [4.77, 0.925, 3.737], [4.774, 0.959, 0.686], [3.175, 1.842, 6.21], [3.176, 1.878, 8.107], [4.773, 0.921, 8.711], [4.77, 0.919, 5.693], [1.598, 4.586, 1.238], [1.593, 4.552, 3.193], [3.187, 3.672, 3.738], [3.223, 3.655, 0.626], [1.593, 4.585, 6.208], [1.626, 4.57, 8.112], [3.186, 3.674, 8.714], [3.184, 3.672, 5.634]]}}, "second_layer": {"material": "Al0.4375Ga0.5625N", "cell": "one special quasirandom structure of 32 atoms", "unstrained_a_by_Vegards_law_A": 3.147, "mean_strain_in_plane_percent": 1.11, "strain_along_growth_axis_percent": -0.41, "mean_tensile_stress_in_plane_GPa": 5.3, "mean_bond_lengths_A": {"Al–N": 1.905, "Ga–N": 1.956}, "band_gap_eV": {"HSE06": 4.002, "HSE06 with spin–orbit coupling": 4.003}, "HSE06_valleys_above_conduction_edge_eV": {"Γ": [0.0], "U": [1.68, 1.68, 1.68], "M": [2.38, 2.34, 2.36], "K": [2.34]}, "r2SCAN_splitting_of_top_two_valence_bands_by_strain_and_the_cells_low_symmetry_eV": 0.102, "structure_before_relaxing": {"cell_A": [[6.364, 0.0, 0.0], [-3.182, 5.511, 0.0], [0.0, 0.0, 10.111]], "symbols": ["Al", "N", "Al", "N", "Ga", "N", "Ga", "N", "Al", "N", "Al", "N", "Ga", "N", "Ga", "N", "Ga", "N", "Ga", "N", "Al", "N", "Ga", "N", "Ga", "N", "Al", "N", "Ga", "N", "Al", "N"], "positions_A": [[0.0, 1.837, 1.264], [0.0, 1.837, 3.16], [1.591, 0.919, 3.792], [1.591, 0.919, 0.632], [0.0, 1.837, 6.319], [0.0, 1.837, 8.215], [1.591, 0.919, 8.847], [1.591, 0.919, 5.687], [-1.591, 4.593, 1.264], [-1.591, 4.593, 3.16], [0.0, 3.674, 3.792], [0.0, 3.674, 0.632], [-1.591, 4.593, 6.319], [-1.591, 4.593, 8.215], [0.0, 3.674, 8.847], [0.0, 3.674, 5.687], [3.182, 1.837, 1.264], [3.182, 1.837, 3.16], [4.773, 0.919, 3.792], [4.773, 0.919, 0.632], [3.182, 1.837, 6.319], [3.182, 1.837, 8.215], [4.773, 0.919, 8.847], [4.773, 0.919, 5.687], [1.591, 4.593, 1.264], [1.591, 4.593, 3.16], [3.182, 3.674, 3.792], [3.182, 3.674, 0.632], [1.591, 4.593, 6.319], [1.591, 4.593, 8.215], [3.182, 3.674, 8.847], [3.182, 3.674, 5.687]]}, "structure_after_relaxing": {"cell_A": [[6.364, 0.0, 0.0], [-3.182, 5.511, 0.0], [0.0, 0.0, 10.137]], "symbols": ["Al", "N", "Al", "N", "Ga", "N", "Ga", "N", "Al", "N", "Al", "N", "Ga", "N", "Ga", "N", "Ga", "N", "Ga", "N", "Al", "N", "Ga", "N", "Ga", "N", "Al", "N", "Ga", "N", "Al", "N"], "positions_A": [[0.004, 1.837, 1.272], [0.036, 1.854, 3.171], [1.59, 0.916, 3.771], [1.558, 0.897, 0.693], [0.008, 1.84, 6.3], [0.004, 1.841, 8.246], [1.594, 0.918, 8.867], [1.627, 0.935, 5.672], [-1.596, 4.592, 1.271], [-1.597, 4.593, 3.182], [-0.005, 3.673, 3.758], [-0.037, 3.655, 0.704], [-1.592, 4.592, 6.301], [-1.624, 4.574, 8.258], [-0.006, 3.675, 8.879], [-0.002, 3.676, 5.651], [3.18, 1.845, 1.264], [3.147, 1.861, 3.213], [4.774, 0.922, 3.787], [4.807, 0.941, 0.676], [3.174, 1.842, 6.308], [3.175, 1.878, 8.216], [4.767, 0.924, 8.853], [4.738, 0.937, 5.739], [1.601, 4.588, 1.263], [1.597, 4.553, 3.218], [3.188, 3.675, 3.786], [3.222, 3.694, 0.616], [1.592, 4.583, 6.311], [1.621, 4.569, 8.273], [3.185, 3.67, 8.855], [3.184, 3.634, 5.678]]}}, "superlattice_before_relaxing": {"cell_A": [[6.364, 0.0, 0.0], [-3.182, 5.511, 0.0], [0.0, 0.0, 30.194]], "symbols": ["Al", "N", "Al", "N", "Al", "N", "Ga", "N", "Al", "N", "Al", "N", "Al", "N", "Ga", "N", "Al", "N", "Ga", "N", "Al", "N", "Ga", "N", "Ga", "N", "Al", "N", "Al", "N", "Al", "N", "Al", "N", "Al", "N", "Al", "N", "Al", "N", "Al", "N", "Ga", "N", "Ga", "N", "Al", "N", "Al", "N", "Al", "N", "Ga", "N", "Ga", "N", "Al", "N", "Al", "N", "Ga", "N", "Ga", "N", "Ga", "N", "Ga", "N", "Al", "N", "Ga", "N", "Ga", "N", "Al", "N", "Ga", "N", "Al", "N", "Al", "N", "Al", "N", "Al", "N", "Al", "N", "Ga", "N", "Ga", "N", "Ga", "N", "Al", "N"], "positions_A": [[0.004, 1.838, 1.248], [0.035, 1.859, 3.147], [1.593, 0.918, 3.724], [1.591, 0.915, 0.702], [0.007, 1.839, 6.196], [0.006, 1.837, 8.085], [1.591, 0.915, 8.723], [1.594, 0.917, 5.628], [-1.595, 4.59, 1.248], [-1.594, 4.591, 3.158], [-0.006, 3.674, 3.734], [-0.038, 3.655, 0.682], [-1.594, 4.593, 6.197], [-1.627, 4.575, 8.096], [-0.005, 3.675, 8.713], [-0.002, 3.676, 5.637], [3.179, 1.844, 1.236], [3.146, 1.863, 3.136], [4.77, 0.925, 3.737], [4.774, 0.959, 0.686], [3.175, 1.842, 6.21], [3.176, 1.878, 8.107], [4.773, 0.921, 8.711], [4.77, 0.919, 5.693], [1.598, 4.586, 1.238], [1.593, 4.552, 3.193], [3.187, 3.672, 3.738], [3.223, 3.655, 0.626], [1.593, 4.585, 6.208], [1.626, 4.57, 8.112], [3.186, 3.674, 8.714], [3.184, 3.672, 5.634], [0.004, 1.838, 11.241], [0.035, 1.859, 13.14], [1.593, 0.918, 13.717], [1.591, 0.915, 10.695], [-1.595, 4.59, 11.241], [-1.594, 4.591, 13.151], [-0.006, 3.674, 13.727], [-0.038, 3.655, 10.675], [3.179, 1.844, 11.229], [3.146, 1.863, 13.129], [4.77, 0.925, 13.73], [4.774, 0.959, 10.679], [1.598, 4.586, 11.231], [1.593, 4.552, 13.186], [3.187, 3.672, 13.731], [3.223, 3.655, 10.619], [0.004, 1.837, 16.262], [0.036, 1.854, 18.161], [1.59, 0.916, 18.76], [1.558, 0.897, 15.682], [0.008, 1.84, 21.289], [0.004, 1.841, 23.235], [1.594, 0.918, 23.856], [1.627, 0.935, 20.662], [-1.596, 4.592, 16.261], [-1.597, 4.593, 18.172], [-0.005, 3.673, 18.747], [-0.037, 3.655, 15.693], [-1.592, 4.592, 21.291], [-1.624, 4.574, 23.247], [-0.006, 3.675, 23.868], [-0.002, 3.676, 20.64], [3.18, 1.845, 16.254], [3.147, 1.861, 18.202], [4.774, 0.922, 18.776], [4.807, 0.941, 15.666], [3.174, 1.842, 21.297], [3.175, 1.878, 23.206], [4.767, 0.924, 23.843], [4.738, 0.937, 20.729], [1.601, 4.588, 16.252], [1.597, 4.553, 18.207], [3.188, 3.675, 18.775], [3.222, 3.694, 15.605], [1.592, 4.583, 21.3], [1.621, 4.569, 23.263], [3.185, 3.67, 23.844], [3.184, 3.634, 20.668], [0.004, 1.837, 26.398], [0.036, 1.854, 28.297], [1.59, 0.916, 28.897], [1.558, 0.897, 25.819], [-1.596, 4.592, 26.398], [-1.597, 4.593, 28.308], [-0.005, 3.673, 28.884], [-0.037, 3.655, 25.83], [3.18, 1.845, 26.391], [3.147, 1.861, 28.339], [4.774, 0.922, 28.913], [4.807, 0.941, 25.802], [1.601, 4.588, 26.389], [1.597, 4.553, 28.344], [3.188, 3.675, 28.912], [3.222, 3.694, 25.742]]}, "superlattice_after_relaxing": {"cell_A": [[6.364, 0.0, 0.0], [-3.182, 5.511, 0.0], [0.0, 0.0, 30.194]], "symbols": ["Al", "N", "Al", "N", "Al", "N", "Ga", "N", "Al", "N", "Al", "N", "Al", "N", "Ga", "N", "Al", "N", "Ga", "N", "Al", "N", "Ga", "N", "Ga", "N", "Al", "N", "Al", "N", "Al", "N", "Al", "N", "Al", "N", "Al", "N", "Al", "N", "Al", "N", "Ga", "N", "Ga", "N", "Al", "N", "Al", "N", "Al", "N", "Ga", "N", "Ga", "N", "Al", "N", "Al", "N", "Ga", "N", "Ga", "N", "Ga", "N", "Ga", "N", "Al", "N", "Ga", "N", "Ga", "N", "Al", "N", "Ga", "N", "Al", "N", "Al", "N", "Al", "N", "Al", "N", "Al", "N", "Ga", "N", "Ga", "N", "Ga", "N", "Al", "N"], "positions_A": [[0.01, 1.843, 1.224], [0.039, 1.862, 3.123], [1.592, 0.918, 3.711], [1.588, 0.915, 0.635], [0.006, 1.839, 6.19], [0.005, 1.836, 8.079], [1.592, 0.915, 8.722], [1.593, 0.917, 5.615], [-1.59, 4.594, 1.222], [-1.59, 4.594, 3.133], [-0.007, 3.674, 3.724], [-0.042, 3.653, 0.616], [-1.595, 4.593, 6.189], [-1.628, 4.575, 8.089], [-0.005, 3.674, 8.712], [-0.003, 3.675, 5.625], [3.172, 1.841, 1.218], [3.142, 1.861, 3.116], [4.77, 0.927, 3.719], [4.775, 0.96, 0.687], [3.175, 1.842, 6.201], [3.177, 1.878, 8.099], [4.772, 0.921, 8.713], [4.77, 0.92, 5.678], [1.588, 4.582, 1.223], [1.589, 4.551, 3.176], [3.188, 3.672, 3.718], [3.223, 3.657, 0.626], [1.594, 4.585, 6.199], [1.626, 4.57, 8.104], [3.186, 3.673, 8.713], [3.184, 3.672, 5.616], [0.005, 1.838, 11.247], [0.037, 1.86, 13.143], [1.587, 0.914, 13.731], [1.591, 0.915, 10.694], [-1.595, 4.59, 11.244], [-1.592, 4.591, 13.151], [-0.011, 3.67, 13.744], [-0.038, 3.654, 10.674], [3.178, 1.843, 11.241], [3.144, 1.859, 13.144], [4.775, 0.926, 13.743], [4.773, 0.958, 10.684], [1.596, 4.585, 11.242], [1.59, 4.549, 13.201], [3.191, 3.673, 13.74], [3.221, 3.653, 10.621], [0.011, 1.84, 16.254], [0.041, 1.857, 18.161], [1.591, 0.916, 18.764], [1.554, 0.894, 15.641], [0.008, 1.84, 21.295], [0.004, 1.841, 23.248], [1.595, 0.918, 23.864], [1.627, 0.935, 20.67], [-1.591, 4.594, 16.252], [-1.592, 4.595, 18.171], [-0.005, 3.673, 18.752], [-0.041, 3.652, 15.652], [-1.592, 4.592, 21.294], [-1.625, 4.574, 23.258], [-0.005, 3.676, 23.874], [-0.002, 3.675, 20.649], [3.17, 1.84, 16.255], [3.145, 1.859, 18.208], [4.777, 0.923, 18.773], [4.807, 0.94, 15.695], [3.175, 1.843, 21.3], [3.176, 1.879, 23.216], [4.767, 0.923, 23.854], [4.739, 0.938, 20.734], [1.591, 4.582, 16.254], [1.595, 4.551, 18.213], [3.19, 3.675, 18.77], [3.222, 3.693, 15.632], [1.594, 4.583, 21.301], [1.623, 4.569, 23.273], [3.186, 3.671, 23.853], [3.186, 3.634, 20.67], [0.007, 1.839, 26.41], [0.04, 1.857, 28.312], [1.586, 0.914, 28.918], [1.559, 0.898, 25.833], [-1.594, 4.593, 26.408], [-1.594, 4.594, 28.322], [-0.009, 3.672, 28.909], [-0.036, 3.656, 25.843], [3.179, 1.846, 26.408], [3.145, 1.861, 28.366], [4.78, 0.926, 28.928], [4.807, 0.941, 25.822], [1.599, 4.587, 26.405], [1.595, 4.552, 28.37], [3.193, 3.678, 28.928], [3.222, 3.694, 25.758]]}, "run_times": ["r²SCAN+rVV10 relaxation of a strained layer in VASP, 2 runs (32 atoms): 817 to 1,260 s each on 16 vCPUs (AMD EPYC, Intel Xeon).", "r²SCAN and HSE06 levels of a strained layer in VASP, 2 runs (32 atoms): 1,006 to 2,213 s each on 16 vCPUs (AMD EPYC, Intel Xeon).", "r²SCAN levels of a strained layer, without and with spin–orbit coupling, in VASP, 2 runs (32 atoms): 559 to 656 s each on 16 vCPUs (Intel Xeon).", "r²SCAN relaxation of the superlattice in VASP, 2 runs (96 atoms): 1,165 to 1,404 s each on 60 vCPUs (AMD EPYC, Intel Xeon)."]}